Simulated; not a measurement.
{"formula": "LiPaAt6", "space_group": "C2", "property": "electric field gradients and quadrupole couplings", "method": {"name": "r²SCAN+rVV10", "program": "dft", "known_error": "In our tests on 74 crystals, 83 quadrupole couplings of various elements lay typically 10% from the measured ones, and within 25% four times in five, though small ones can be far off."}, "notes": ["The gradients are for atoms at rest. Vzz is the tensor's principal value of largest size. A coupling is the size of eQVzz/h, for the isotope's tabulated quadrupole moment Q (Stone, IAEA, INDC(NDS)-0833, 2021). A site's number counts its element's sites in the structure's order. The gradients are calculated with harder PAW data than usual, which can change the gradients at elements other than Pa by about a tenth.", "Spin–orbit coupling is left out, which can move the gradients at and beside Pa and At. In our tests it moved some heavy elements' by next to nothing, and Bi's in Bi₂Se₃ by over half.", "The remaining notes are on the crystal's structure and ground state.", "Nearly all the compounds of At from which the hull is built are copies of like elements' compounds, so a missing competing phase is likelier than usual.", "Few compounds of Pa have been made, so a missing competing phase is likelier than usual.", "Spin–orbit coupling, left out unless a result names it, is strong in At. In our r²SCAN tests it raised four astatides' formation energies by 0.2 eV per At atom, lowered KAtF₄'s by as much, and narrowed the astatides' gaps by up to 0.9 eV.", "The ground state's two gaps alone don't show whether spin–orbit coupling has inverted the bands.", "The gap in r²SCAN+rVV10 is typically 20 to 30% too narrow, by our tests.", "With spin–orbit coupling a gap in r²SCAN+rVV10 is usually too narrow, unless the bands are inverted, so it needn't be nearer the real one than the gap without."], "caution": "Some of these results are doubtful; see the notes after them.", "structure": {"cell": {"a": 7.527, "b": 13.028, "c": 7.411, "beta": 108.16}, "sites": [["Li", "2a", 0, 0, 0], ["Pa", "2b", 0, 0.1379, 0.5], ["At", "4c", 0.2382, 0.9703, 0.7521], ["At", "4c", 0.2392, 0.2998, 0.7512], ["At", "4c", 0.2368, 0.6377, 0.7392]], "relaxed_in": "r²SCAN+rVV10", "starting_structure": "a guess, made by putting other elements into another crystal's structure, with its cell estimated from like compounds, by learned potentials and a fit to DFT's volumes"}, "values": {"sites": {"Li": {"Vzz_1e21_V_per_m2": -0.054, "asymmetry": 0.95, "isotope": "7Li", "quadrupole_coupling_size_MHz": 0.052, "highest_NQR_line_MHz": 0.03}, "Pa": {"Vzz_1e21_V_per_m2": -1.22, "asymmetry": 0.7, "Vzz_axis": "at 59° to its shortest bond (to At)"}, "At1": {"Vzz_1e21_V_per_m2": -29.0, "asymmetry": 0.92}, "At2": {"Vzz_1e21_V_per_m2": 34.4, "asymmetry": 0.11}, "At3": {"Vzz_1e21_V_per_m2": 24.7, "asymmetry": 0.91}}}, "ground_state": {"method": "r²SCAN+rVV10", "program": "dft", "energy_above_hull_meV_per_atom": 0, "magnetic_order": "none"}, "notes_on_the_results": {"notes": ["Where the asymmetry is near 1, Vzz's sign and axis say little.", "The remaining notes are on the crystal's structure and ground state.", "The crystal's relaxation moved far from the starting structure.", "The crystal's strongest bonds, judged by their lengths, formed chains before its relaxation, and now form a three-dimensional network."]}, "run_times": {"this_property": ["r²SCAN+rVV10 single point with electric field gradients (8 atoms, 5×5×5 k-mesh, 800 eV cutoff): 1.7 min on 16 vCPUs (Intel Xeon)."]}}